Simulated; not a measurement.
{"formula": "CdZn3O4", "space_group": "Pmn2_1", "property": "point defect", "of": {"defect": "Li on Cd's site"}, "method": {"name": "r²SCAN supercell at one k-point, searched from several starting structures in PBEsol, relaxed in VASP, given its energies by single points in our DFT code, corrected for its size, and set against HSE06's band edges", "program": "VASP 6.6.1 for the supercells' structures, with our DFT code for their energies, our DFT code for the band edges and the permittivity, and pydefect 0.10.1 for the correction", "known_error": "Twenty-four acceptors' levels were 0.26 eV from measured ones on average, and mostly too deep, and localised holes were up to 0.8 eV too deep; formation energies were 0.5 eV off for Schottky and Frenkel pairs, nearly all in halides, and a like calculation of neutral oxygen vacancies was 0.8 eV off. All those tests but the oxygen vacancies' had VASP's energies for the supercells, and not our DFT code's. The cells weren't relaxed again in our DFT code, which would usually change the energies only slightly."}, "notes": ["Charges from +1 to −1 were calculated, in a supercell of 64 atoms whose images lie 10.3 Å apart. There, at one mean-value k-point, away from Γ, VASP relaxed nine defect structures with PBEsol, and then, with r²SCAN, the best at each charge that the defect held. A relaxation stops, often at its first step in the second functional, once it is predicted to gain under 4 meV more in the first or 8 meV in the second, and that gain is counted. One that runs out of steps may have up to 50 meV left. The size correction (after Kumagai and Oba) uses a static permittivity of 9.7 to 10.6 by axis.", "O₂ is taken as no richer than at 1000 K and 1 bar, and all else is at 0 K.", "Only the nearest neighbours are listed, so longer bonds may be left out.", "The remaining notes are on the crystal's structure and ground state.", "The gap of an oxide of Zn, Cd, In or tetravalent Sn in r²SCAN is often half the real one."], "caution": "Some of these results are doubtful; see the notes after them.", "structure": {"cell": {"a": 6.657, "b": 5.757, "c": 5.338}, "sites": [["Cd", "2a", 0, 0.1637, 0], ["Zn", "2a", 0, 0.8226, 0.4986], ["Zn", "4b", 0.2486, 0.3361, 0.5005], ["O", "2a", 0, 0.1585, 0.583], ["O", "2a", 0, 0.8025, 0.129], ["O", "4b", 0.2325, 0.6545, 0.6319]], "relaxed_in": "r²SCAN", "starting_structure": "a calculated one from the Alexandria database"}, "values": {"host_band_gap_eV": 1.99, "stable_charges": null, "transition_levels": [{"charges": "0/-1", "above_valence_band_eV": null, "below_conduction_band_eV": null}], "formation_energy_with_fermi_level_at_valence_band_top_eV": {"0": 1.69, "-1": 2.04}, "formation_energy_with_fermi_level_in_mid_gap_eV": 1.05, "growth_for_these_energies": {"favours_the_defect": "most", "chemical_potentials_from_elements_at_0_K_eV": {"Li": -2.47, "Cd": -1.41}, "in_equilibrium_with": ["the phases into which the crystal would decompose, in its place", "O₂ gas at 1000 K and 1 bar", "solid CdO from the Materials Project", "solid ZnO from the Materials Project", "solid Li₁₀Zn₄O₉ from the Materials Project"]}, "unpaired_electrons": {"0": 1, "-1": 0}}, "ground_state": {"method": "r²SCAN", "program": "our DFT code", "energy_above_hull_meV_per_atom": 25, "magnetic_order": "none"}, "notes_on_the_results": {"notes": ["Aligned by the mean electrostatic potential, HSE06's valence-band top lies 0.86 eV below r²SCAN's, and its conduction-band bottom 0.34 eV above r²SCAN's, whose gap is 0.78 eV with the supercell's settings. Unless it is said below, a deep level stays put while those edges move, so its depth changes by that edge's shift.", "The formation energies and levels are from single points in our DFT code with r²SCAN, at the same k-point, on the structures that VASP relaxed: the perfect cell's and the defect's at charges of +1 and −1, and also as the trapped hole distorts it. The elements' energies are our DFT code's too, as the chemical potentials are. The structures, the spins, the orbitals that decide which states count and the relaxation that follows a capture are VASP's. So are r²SCAN's own gap and band edges above.", "At the level (0/−1) the hole is localised on a single O (one with 1 Li and 3 Zn neighbours), though it is at the point of spreading. Its energy is taken from the orbital that it empties, in the distorted cell with that orbital filled, since r²SCAN would spread it out, and moves with the valence-band top from r²SCAN to HSE06. In our tests holes that spread this far over their neighbours came out 0.2 to 0.3 eV too deep in a cell of the usual size. It isn't known whether the defect can turn positive, since no starting structure put a second hole into the first one's distortion.", "At a charge of −1, it has 4 O at 2.01 to 2.11 Å, where Cd had 4 O at 2.18 to 2.23 Å. At a charge of 0 the defect has the localised hole. 40% of its orbital is on one O, with 10% on another O and 9% on one Zn nearby. The first O's 3 bonds to Zn, of 1.94 Å, lengthen by 0.03 Å, and its bond to Li, of 2.01 Å, lengthens by 0.39 Å. The O moves 0.24 Å relative to those neighbours.", "These energies put the crystal 25 meV per atom above its competing phases of other formulas, which is within the functional's error, so it is taken as level with them, which narrows the chemical potentials' range or fixes them.", "With two or more holes, this defect may have a lower structure than the search found, since two O atoms can then bond, and not every pair was tried. So the values that this is likeliest to change aren't given, and the others are for the structures that were found.", "The remaining notes are on the crystal's structure and ground state.", "Learned potentials relaxed some other structures of this formula and put them higher, and DFT didn't calculate them, so one may still be lower."]}, "run_times": {"this_property": ["Our DFT code, r²SCAN single point (16 atoms, 48 k-points): 13 s on 4 vCPUs (Intel Xeon).", "Our DFT code, HSE06 single point (16 atoms, 90 k-points): 2.0 min on 16 vCPUs (Intel Xeon).", "Our DFT code, r²SCAN single point with band energies (16 atoms, 108 k-points, bands at 4 k-points): 26 s on 4 vCPUs (Intel Xeon).", "Our DFT code, r²SCAN DFPT Γ-point phonons, permittivity and Born charges with their ground state (16 atoms, 200 k-points, 990-point k-mesh for the density and further k-points of its own for the field's response): 4.9 min on 16 vCPUs (AMD EPYC).", "pydefect, finite-size charge corrections, 15 runs: 1 to 4 s each on 4 vCPUs (AMD EPYC), summing to 32 s.", "Our DFT code, r²SCAN single point, 4 runs (64 atoms, 1 k-point): from 21 s to 25 s (both of those: charged cell) on 4 vCPUs (Intel Xeon), summing to 93 s.", "Our DFT code, r²SCAN single point with band energies (16 atoms, 108 k-points, bands at 14 k-points): 28 s on 4 vCPUs (Intel Xeon).", "Its runs, timed or not, include those on the perfect crystal, and any on an element, but not those behind its hull of competing phases."]}}